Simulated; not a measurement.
{"material": "amorphous Ge₄₀Ga₂₅Se₃₅", "nominal_atomic_percent": {"Ga": 25.0, "Ge": 40.0, "Se": 35.0}, "how_its_cells_were_made": "A learned potential (a NEP) cooled 6 melts of about 100 atoms (starting temperature 1200 K) at 0.7 K/ps, under 0.3 GPa, and another, PET-MAD, annealed them. VASP, in r²SCAN+rVV10 without spin, then relaxed each glass's atoms and volume at 0 K. The melts were cooled under a load, which was chosen to bring six trial glasses near their measured densities. So fast a quench leaves more disorder than a real glass has, and the composition may really crystallise or unmix.", "cell": "Number 4 of 6. One cell's values scatter about the glass's.", "atoms_in_the_cell": {"Ga": 26, "Ge": 41, "Se": 36}, "structure": {"method": "A learned potential's quench, last relaxed in r²SCAN+rVV10 by our DFT code.", "cubic_cell_side_angstrom": 13.547, "positions_angstrom": {"Ga": [[11.71, 10.56, 3.52], [9.82, 5.82, 8.48], [3.23, 3.89, 10.01], [12.12, 2.1, 9.12], [7.44, 10.11, 10.49], [3.4, 1.12, 3.43], [8.38, 1.98, 8.4], [10.72, 6.48, 0.55], [1.37, 3.64, 13.12], [1.04, 7.09, 12.13], [8.56, 9.68, 0.72], [5.46, 0.74, 6.47], [4.5, 9.95, 6.04], [3.77, 7.93, 9.53], [8.18, 10.97, 6.3], [9.66, 3.08, 12.09], [12.19, 0.4, 0.18], [2.51, 5.98, 6.33], [8.39, 4.15, 5.12], [8.1, 13.47, 12.08], [12.97, 8.12, 8.25], [3.5, 7.52, 2.69], [10.68, 3.32, 2.14], [7.34, 8.29, 3.83], [1.9, 11.4, 2.79], [11.09, 8.52, 10.94]], "Ge": [[2.66, 11.11, 12.49], [4.27, 11.43, 8.08], [4.52, 1.37, 12.52], [0.81, 1.45, 0.43], [12.7, 0.81, 3.97], [10.99, 0.95, 2.22], [8.59, 7.42, 13.33], [4.43, 5.75, 12.92], [1.12, 1.86, 2.87], [10.32, 9.96, 5.44], [9.12, 12.9, 1.88], [1.51, 1.93, 6.54], [13.53, 12.09, 4.19], [3.09, 9.53, 4.01], [6.28, 7.0, 0.37], [8.41, 11.47, 8.71], [0.35, 11.08, 6.43], [12.15, 10.79, 10.98], [2.69, 13.5, 13.37], [1.05, 10.98, 10.52], [6.88, 1.51, 13.48], [5.44, 0.04, 8.8], [8.45, 0.37, 4.03], [11.32, 6.92, 2.97], [3.85, 1.41, 10.07], [1.02, 8.96, 5.2], [2.9, 7.47, 0.25], [10.54, 10.84, 1.45], [9.63, 7.71, 4.64], [5.63, 3.26, 6.82], [9.02, 1.94, 5.95], [1.81, 11.85, 8.34], [11.49, 1.75, 5.95], [12.21, 11.55, 13.38], [11.87, 10.11, 7.35], [7.73, 0.03, 9.64], [10.84, 11.55, 9.05], [0.84, 4.29, 2.99], [7.17, 1.95, 2.47], [8.66, 8.11, 11.01], [1.76, 0.73, 8.84]], "Se": [[11.76, 0.08, 7.84], [10.1, 3.46, 9.62], [7.88, 6.82, 9.19], [6.53, 3.46, 9.0], [0.28, 6.86, 6.33], [3.28, 0.09, 5.64], [11.35, 4.19, 13.44], [7.35, 11.25, 12.66], [1.36, 8.47, 10.01], [3.81, 3.52, 0.02], [5.84, 6.59, 2.75], [4.9, 8.87, 13.27], [7.18, 10.29, 2.6], [6.74, 9.0, 6.15], [4.06, 7.54, 7.19], [2.79, 5.41, 3.98], [0.74, 5.49, 0.99], [12.38, 7.91, 12.96], [10.45, 0.79, 11.93], [6.38, 5.26, 5.79], [3.1, 3.86, 7.41], [5.1, 2.77, 3.38], [10.09, 5.73, 6.08], [3.77, 12.76, 1.92], [13.22, 8.48, 3.12], [4.89, 10.02, 10.02], [6.64, 12.61, 5.1], [0.87, 10.58, 0.6], [0.25, 1.38, 10.6], [11.84, 6.52, 9.61], [8.44, 4.22, 2.62], [1.04, 4.8, 10.99], [12.74, 3.45, 7.19], [7.45, 3.67, 12.57], [12.11, 4.67, 3.8], [4.71, 5.87, 10.49]]}}, "density": {"method": "The volume that VASP's r²SCAN+rVV10 gave after the learned potential's quench.", "known_error": "It was about 4% under the measured density in 32 chalcogenide glasses and films.", "g_per_cm3": 5.1}, "thermal_conductivity": {"method": "Calculated by the harmonic theory of Allen and Feldman, in r²SCAN+rVV10 without spin, by our plane-wave PAW DFT code. That relaxed the cell's atoms again at its volume, to 0.003 eV/Å, and found its force constants by perturbation theory, at 420 eV and Γ. They were interpolated to 4×4×4 wavevectors, with the long-ranged forces of the Born charges. A mode's diffusivity sums its couplings to the others by the heat flux, and we gave that sum's delta function a Gaussian's standard deviation of 0.51 meV, which is four spacings of the lower half of the modes. The modes have Bose–Einstein statistics, and the structure is frozen at every temperature. Anharmonicity, the long free paths of sound waves, any electrons' heat and a film's interfaces are left out.", "known_error": "It usually reads low, and it failed its check on changes. For about 35 chalcogenide glasses and films at room temperature, it gave a median of about 0.75 of the measured value, and 0.6 to 1.15 for eight in ten. Most bulk selenides read about 0.7, as did Ge₂Sb₂Te₅, the best-measured film, while one laboratory's films and two Te-rich glasses mostly read high. It followed the changes among bulk Ge–Ga–Se glasses, but among like tellurides it did worse than assuming none. Other temperatures are unchecked, and many such glasses soften or crystallise below 600 K.", "cautions": ["Some of these results are doubtful; see the notes after them."], "at_300_k_w_per_m_k": 0.309, "along_x_y_and_z_at_300_k_w_per_m_k": [0.315, 0.277, 0.335], "by_temperature_w_per_m_k": {"100 K": 0.26, "150 K": 0.288, "200 K": 0.299, "250 K": 0.305, "300 K": 0.309, "400 K": 0.312, "500 K": 0.314, "600 K": 0.315}, "notes_on_the_results": {"cautions": ["In this cell, halving or doubling the Gaussian changes the value at 100 K by 12%."]}}, "dielectric_response": {"method": "Perturbation theory in r²SCAN+rVV10 by our DFT code, on one shifted k-point, with the ions' part from the harmonic modes at Γ. One soft mode can dominate that part in a cell.", "known_error": "These weren't checked against measurements, and defect levels in a quenched cell's gap can inflate them. In 99 chalcogenide cells the electronic constant was a median 6% above that of a method in VASP, and the static one 9%. In this cell, the program warned that the k-points may be too few for this response.", "electronic_dielectric_constant": 14.2, "static_dielectric_constant": 19.2, "mean_born_charges_e": {"Ga": 2.35, "Ge": 0.5, "Se": -2.27}}, "run_times": ["r²SCAN+rVV10 relaxation, perturbation theory with a field and Allen–Feldman sums in our DFT code (103 atoms): 3,114 s on 16 vCPUs (AMD EPYC)."]}